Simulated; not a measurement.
{"film": "amorphous In–Nb oxide (In:Nb = 5:1)", "defect": "one added H", "series": "Added H atoms in amorphous In–Nb oxide (In:Nb = 5:1), from site to site", "method": "Plane-wave PAW DFT in our DFT code, at the one k-point (¼, ¼, ¼) and at the film's own fixed lattice. r²SCAN found the structures, with the middle of a smooth cutoff at 330 eV in the searches and then at 540 eV. HSE06, DD-PBE0 and HISS are single points at those structures, at 510 eV. DD-PBE0 has 1/ε∞ = 0.242 of exact exchange, by the film's calculated ε∞, and HISS is a double range-separated hybrid. An even number of electrons was relaxed without spin, and then tested for a lower magnetic state in r²SCAN, but in the hybrids' single points only at saddles with a narrow gap, and where Nb has about a fifth or more of r²SCAN's highest filled level. \"HSE06, relaxed\" is no single point, but has each structure converged again in HSE06. At each charge DFT relaxed starting structures about the site, and for a full shell that stayed there a learned potential proposed more. The lowest form at the site was taken, which needn't be the lowest in the cell. Where hops were searched, it then settled, step by step, into any lower minimum that it reaches with its electrons kept, either over less than 0.2 eV or, if that minimum is no hop away, by a way no higher than its lowest hop. Values are for the settled form unless they say otherwise. No search was made for single electrons on one or two Nb ions, which r²SCAN may not hold. H was searched throughout one sphere, of radius 3.5 Å about an O, so its forms lie at different places. At +1 it's a hydroxyl. At −1 it was searched as H⁻ on metal, and separately as a hydroxyl beside two electrons that metals trap within 4.2 Å of the H, and a level takes the lower of those in each method unless it says otherwise. That second search mostly began by drawing two metals together as the O between them made way, or by making room for a lone pair on any Sn, Sb or Ge. It had no learned potential, hops or settling, so how fast its form arises is unknown, and charge 0 wasn't started from it. A hop moves an O or H by over 1.5 Å to another site, or changes what an H is bonded to. It keeps any trapped electrons at every minimum and saddle on its way, and in r²SCAN has a barrier back of at least 0.15 eV. Its barrier is r²SCAN's highest saddle over the start, with no zero-point energy or correction for images. Where it has several, those within 0.1 eV of that one were tested too, and some lower ones, as where its prefactor is large. Its rate adds the waiting time over any of them that lengthens the wait by a quarter or more in some method. An untested one may still be the slowest. A rate is along that one way, and counts no time in any minimum but the start. A hop's end may fall further. A single hop may be undone, so these aren't the activation energies of diffusion. Climbing-image nudged elastic bands (NEBs) ran towards the likeliest neighbouring minima. A saddle was sought at each hump, and any that converged was relaxed down both sides, until saddles, or NEBs with no hump, joined the two ends, or a few rounds had run. The lowest hops found are given, with each sort of end in turn. Rates are from harmonic transition-state theory with quantum modes and no thermal expansion, times Skodje and Truhlar's tunnelling factor for a parabolic barrier. A prefactor is one saddle's rate divided by exp(−barrier/kT), so it includes the zero-point energy, which the barrier leaves out. Every method's rate has r²SCAN's prefactor, in which any other mode within 15 cm⁻¹ of zero counts as 15. The modes are the whole cell's, at the lower cutoff. Structures and charges are r²SCAN's. A metal counts as bonded to O and to H within 2.65 and 2.45 Å for In and 2.65 and 2.35 Å for Nb. A bond to O is broken or made if it passes that by 0.15 Å on both sides. Coordinates are in Å from the O, the vacant site, the H or the middle of two H.", "film's_making": "The film is modelled by 6 cubic and periodic cells of 160 atoms, with no surface and no hydrogen of their own. They're fully oxidised (In at +3, Nb at +5), so no cation dopes them, and they have no carriers. A learned potential cooled each from a melt, at 30 K/ps from 1,900 to 700 K, at no pressure. Its cations began mixed at random, and cells so small can't show whether they would separate. r²SCAN relaxed the cells to zero pressure, though a cube keeps a shear stress, mostly of 1 to 2 GPa, and aged them: it put a vacancy (neutral, and +2) or a proton at each O, or a hydride beside each metal atom, relaxed, undid that and relaxed again, and kept forms that were over 0.04 eV lower with no O–O or metal–metal bond. A wider search can still find lower ones. A sputtered or ALD film isn't made so, and its structure may differ.", "known_errors": "A random sample of defects was repeated, across some tens of amorphous oxides of In or Sn with various other cations. At the same structures, 55 r²SCAN barriers differed in VASP by 0.04 eV (root mean square; 5% of their mean). Against the RPA at the same structures, 227 barriers differed by 14% of their mean in r²SCAN, 8% in HSE06, 7% in DD-PBE0 and 18% in HISS (root mean squares). On average r²SCAN's were 7% lower, and HISS's 7% higher. The following tests are of the same methods in amorphous In–Ga–Zn oxides, and not in this film. At 34 sites r²SCAN's search was repeated with twice the effort and another seed. Of their 50 lowest barriers, 37 stayed within 0.05 eV. The rest moved by a median of 24%, and three several-fold, mostly as the defect began in another form. At the full cutoff and with opposite finite differences, 12 hops' r²SCAN prefactors moved by 0.08 of a decade (root mean square; 20%), but the harmonic approximation itself wasn't tested. Converged again in cells eight times as large, in r²SCAN at the lower cutoff, 61 barriers moved by 0.10 eV (root mean square; 12% of their mean), and most where the defect rearranges the film widely. Nine more had saddles whose filled level lay over r²SCAN's conduction edge or within 0.3 eV of it, and at least four of those ionised. Even with their electrons kept at the defect, the nine fell by 25% on average (17% in HSE06 at those structures), and two by over 75%. ", "lab_check": "Nothing that this method gives for defects in this film has been checked against measurements. Against six measured amorphous oxides with Sn or Mg, HSE06's gaps were on average 31% too narrow, and HISS's and DD-PBE0's 12 and 15% off (root mean squares). What follows is of the same method in oxides of In, Ga and Zn alone. We found no measurement of single hops in a film, or of H⁻'s, so only H⁺'s long-range diffusion was tested. For H⁺ in crystalline In₂O₃, HSE06's diffusivity at 450 °C was 6 times the measured one, within our bar of 30 times, but its activation energy was 44% (0.21 eV) too high, which misses our bar of 25%. In amorphous InGaZnO₄, HSE06's diffusivity (a geometric mean of eight cells) was off from four measured ones by a factor of 12 (from the logarithms' root mean square), within the bar of 30, being about 12 times too low at 100 °C and 19 times too high at 400. Its activation energy was 54% (0.44 eV) over the slope through those four, which misses the bar of 25%, and the other methods' were 46 to 68% over. The search was widened after the first comparison, in which HSE06 had a factor of 14 and 61%. The four are from one study, by way of a later paper's figure, of films rich in H whose ratio we took to be 1:1:1, and don't lie on one line: deuterium's slope up to 200 °C is 0.89 eV, and H's from 300 °C is 1.29. In crystalline ZnO, where we set no bar as measured slopes disagree, HSE06's diffusivity at 300 °C was about 85 times two measured ones, which traps may lower. Models of films' anneals and transistors' drift that were built on like calculations have missed their tests against measurements.", "cell": {"atoms": "In50 Nb10 O100", "side_Å": 12.84, "film's_density_g/cm³": 6.45}, "site": "cell 2, site 123, an O that was chosen at random, apart from its cell's others", "charges": [{"charge": "+1", "start": {"hydrogen_is": "a hydroxyl", "hydrogen": [{"nearest_O_Å": 0.97, "next_O_Å": 2.12, "between_those_O_Å": 2.9, "nearest_O's_metals": "In at 2.14 Å (6 O), In at 2.19 Å (6 O), In at 2.49 Å (6 O)", "Bader_charge_e": 0.6}]}, "search": "17 relaxations at neighbouring places, 25 NEBs and 24 saddles", "hops": [{"hop": "the proton moves to another O", "saddles_on_the_way": 2, "H_moves_Å": [1.02], "film's_change": {"furthest_move": "Nb by 0.95 Å", "move_over_0.5_Å": "1 Nb and 1 O", "bonds_broken": "1 In–O and 1 Nb–O", "bonds_made": "1 In–O and 1 Nb–O"}, "saddle": {"its_unstable_mode_moves_most": "H", "hydrogen": [{"nearest_O_Å": 1.211, "next_O_Å": 1.27, "between_those_O_Å": 2.46, "nearest_O's_metals": "Nb at 2.17 Å (5 O), In at 2.19 Å (6 O), In at 2.31 Å (6 O)", "Bader_charge_e": 0.62}], "atoms_within_3.5_Å_of_the_moving_H_xyz": "H 0.00 0.00 0.00; O 1.00 -0.49 -0.47; O -1.17 0.37 0.31; In 0.47 0.11 -2.50; In -2.05 -1.69 -0.36; O 0.18 -0.78 2.62; O -1.14 -1.26 -2.29; O -0.38 -2.79 0.49; In -1.50 0.59 2.45; Nb 1.36 -2.61 -0.15; O -0.70 1.86 -2.19; In 2.76 1.01 -0.42; In -2.51 1.47 -0.91; O 1.22 2.88 0.00; O 2.72 0.79 1.66; O -2.50 -1.59 1.77; O 2.54 -2.03 1.21; O 2.11 1.56 -2.27", "imaginary_wavenumber_cm⁻¹": 998}, "end": {"hydrogen_is": "a hydroxyl", "hydrogen": [{"nearest_O_Å": 0.988, "next_O_Å": 1.78, "between_those_O_Å": 2.72, "nearest_O's_metals": "In at 2.12 Å (5 O), In at 2.19 Å (6 O)", "Bader_charge_e": 0.61}]}, "end_over_the_start_eV": {"r²SCAN": 0.39, "HSE06": 0.39, "DD-PBE0": 0.39, "HISS": 0.41, "HSE06, relaxed": 0.41}, "barrier_eV": {"r²SCAN": 0.61, "HSE06": 0.63, "DD-PBE0": 0.63, "HISS": 0.68, "HSE06, relaxed": 0.65}, "barrier's_range_across_methods": {"eV": 0.06, "percent_of_their_mean": 10}, "zero-point_change_eV": -0.13, "rates": {"100 °C": {"prefactor_THz": 110.0, "log10_of_the_rate_per_second": {"r²SCAN": 5.7, "HSE06": 5.5, "DD-PBE0": 5.5, "HISS": 4.9, "HSE06, relaxed": 5.2}, "range_in_decades": 0.8, "H's_rate_over_D's": 4.8}, "250 °C": {"prefactor_THz": 27.0, "log10_of_the_rate_per_second": {"r²SCAN": 7.5, "HSE06": 7.3, "DD-PBE0": 7.3, "HISS": 6.9, "HSE06, relaxed": 7.2}, "range_in_decades": 0.6, "H's_rate_over_D's": 3.1}, "400 °C": {"prefactor_THz": 13.0, "log10_of_the_rate_per_second": {"r²SCAN": 8.5, "HSE06": 8.4, "DD-PBE0": 8.4, "HISS": 8.1, "HSE06, relaxed": 8.3}, "range_in_decades": 0.5, "H's_rate_over_D's": 2.5}}}, {"hop": "the proton moves to another O", "saddles_on_the_way": 3, "H_moves_Å": [3.43], "film's_change": {"furthest_move": "O by 0.79 Å", "move_over_0.5_Å": "2 O", "bonds_broken": "2 In–O", "bonds_made": "1 In–O"}, "saddle": {"its_unstable_mode_moves_most": "H", "hydrogen": [{"nearest_O_Å": 1.173, "next_O_Å": 1.27, "between_those_O_Å": 2.41, "nearest_O's_metals": "In at 2.16 Å (5 O), In at 2.22 Å (6 O), In at 2.25 Å (6 O)", "Bader_charge_e": 0.6}], "atoms_within_3.5_Å_of_the_moving_H_xyz": "H 0.00 0.00 0.00; O -0.31 -1.07 0.37; O 0.70 0.93 -0.53; In 0.25 -1.28 -1.77; In 0.96 1.45 1.52; O -1.42 -0.06 -2.04; O -1.15 1.65 1.48; In -0.25 2.01 -2.01; O 2.47 -0.14 1.46; In 1.41 -2.11 1.38; O 1.95 -2.16 -0.75; In -2.14 -1.65 1.37", "imaginary_wavenumber_cm⁻¹": 845}, "end": {"hydrogen_is": "a hydroxyl", "hydrogen": [{"nearest_O_Å": 0.991, "next_O_Å": 1.77, "between_those_O_Å": 2.73, "nearest_O's_metals": "In at 2.16 Å (5 O), In at 2.23 Å (6 O), In at 2.45 Å (6 O)", "Bader_charge_e": 0.6}]}, "end_over_the_start_eV": {"r²SCAN": 0.65, "HSE06": 0.67, "DD-PBE0": 0.67, "HISS": 0.64, "HSE06, relaxed": 0.64}, "barrier_eV": {"r²SCAN": 0.94, "HSE06": 0.82, "DD-PBE0": 0.83, "HISS": 0.74, "HSE06, relaxed": 0.83}, "barrier's_range_across_methods": {"eV": 0.2, "percent_of_their_mean": 25}, "zero-point_change_eV": -0.07, "other_saddles_that_slow_it": [{"over_r²SCAN's_highest_eV": {"r²SCAN": -0.1, "HSE06": -0.12, "DD-PBE0": -0.12, "HISS": -0.15}, "imaginary_wavenumber_cm⁻¹": 418, "zero-point_change_eV": 0.03, "prefactor_THz": {"100 °C": 0.53, "250 °C": 0.59, "400 °C": 0.62}}], "rates": {"100 °C": {"prefactor_THz": 8.6, "log10_of_the_rate_per_second": {"r²SCAN": 0.0, "HSE06": 1.8, "DD-PBE0": 1.6, "HISS": 2.9, "HSE06, relaxed": 1.5}, "range_in_decades": 2.9, "H's_rate_over_D's": 3.0}, "250 °C": {"prefactor_THz": 3.1, "log10_of_the_rate_per_second": {"r²SCAN": 3.2, "HSE06": 4.5, "DD-PBE0": 4.4, "HISS": 5.3, "HSE06, relaxed": 4.3}, "range_in_decades": 2.1, "H's_rate_over_D's": 2.3}, "400 °C": {"prefactor_THz": 1.8, "log10_of_the_rate_per_second": {"r²SCAN": 5.0, "HSE06": 6.0, "DD-PBE0": 5.9, "HISS": 6.7, "HSE06, relaxed": 5.9}, "range_in_decades": 1.6, "H's_rate_over_D's": 2.0}}, "notes": ["Its rates, and H's over D's (in r²SCAN), count the other saddle given too, while the barrier and the prefactor beside them are those of r²SCAN's highest alone. A height over it is from single points at both saddles, as the search left them, with spin tested only at a narrow gap. Relaxed HSE06 takes HSE06's."]}, {"hop": "the proton moves to another O", "saddles_on_the_way": 1, "H_moves_Å": [1.73], "film's_change": {"furthest_move": "O by 0.74 Å", "move_over_0.5_Å": "3 O and 1 In", "bonds_broken": "4 In–O and 1 Nb–O", "bonds_made": "4 In–O"}, "saddle": {"its_unstable_mode_moves_most": "H", "hydrogen": [{"nearest_O_Å": 1.239, "next_O_Å": 1.25, "between_those_O_Å": 2.39, "nearest_O's_metals": "Nb at 1.97 Å (6 O), In at 2.20 Å (6 O)", "Bader_charge_e": 0.62}], "atoms_within_3.5_Å_of_the_moving_H_xyz": "H 0.00 0.00 0.00; O 0.53 -0.34 1.06; O -1.04 0.36 -0.60; In -1.39 0.58 1.57; O 1.61 -0.72 -1.68; In -1.87 -1.67 -1.32; O -0.19 -2.80 -0.51; O -2.33 -1.66 0.81; Nb 2.34 -0.61 1.81; O -0.38 2.61 1.58; O 3.08 0.78 0.56; Nb 1.54 -2.58 -1.23; In -2.33 1.48 -1.87; O 1.28 2.92 -0.98; In 0.66 0.13 -3.36", "imaginary_wavenumber_cm⁻¹": 1314}, "end": {"hydrogen_is": "a hydroxyl", "hydrogen": [{"nearest_O_Å": 0.977, "next_O_Å": 2.07, "between_those_O_Å": 2.96, "nearest_O's_metals": "Nb at 2.10 Å (6 O), In at 2.24 Å (6 O)", "Bader_charge_e": 0.61}]}, "end_over_the_start_eV": {"r²SCAN": 0.52, "HSE06": 0.36, "DD-PBE0": 0.37, "HISS": 0.19, "HSE06, relaxed": 0.36}, "barrier_eV": {"r²SCAN": 1.12, "HSE06": 1.05, "DD-PBE0": 1.06, "HISS": 0.99, "HSE06, relaxed": 1.01}, "barrier's_range_across_methods": {"eV": 0.12, "percent_of_their_mean": 12}, "zero-point_change_eV": -0.1, "rates": {"100 °C": {"prefactor_THz": 63.0, "log10_of_the_rate_per_second": {"r²SCAN": -1.3, "HSE06": -0.4, "DD-PBE0": -0.5, "HISS": 0.4, "HSE06, relaxed": 0.2}, "range_in_decades": 1.7, "H's_rate_over_D's": 8.7}, "250 °C": {"prefactor_THz": 11.0, "log10_of_the_rate_per_second": {"r²SCAN": 2.3, "HSE06": 2.9, "DD-PBE0": 2.8, "HISS": 3.5, "HSE06, relaxed": 3.3}, "range_in_decades": 1.2, "H's_rate_over_D's": 3.8}, "400 °C": {"prefactor_THz": 4.8, "log10_of_the_rate_per_second": {"r²SCAN": 4.3, "HSE06": 4.8, "DD-PBE0": 4.8, "HISS": 5.3, "HSE06, relaxed": 5.1}, "range_in_decades": 0.9, "H's_rate_over_D's": 2.8}}}]}, {"charge": "−1", "start": {"hydrogen_is": "H on metal", "hydrogen": [{"nearest_O_Å": 2.483, "its_metals": "In at 1.86 Å (5 O), In at 1.97 Å (6 O)", "Bader_charge_e": -0.45}]}, "search": "22 relaxations at neighbouring places, 15 NEBs and 20 saddles", "ionising": "It can give electrons to the conduction band, as it becomes a hydroxyl. In r²SCAN the lowest such way found has its top 0.93 eV over the start. That is only an upper bound, and has no rate, since the band lies well over its true edge at this k-point.", "hops": [{"hop": "H moves among the metals", "saddles_on_the_way": 1, "H_moves_Å": [3.59], "film's_change": {"furthest_move": "O by 1.31 Å", "move_over_0.5_Å": "5 O", "bonds_broken": "4 In–O", "bonds_made": "2 In–O and 1 Nb–O"}, "saddle": {"its_unstable_mode_moves_most": "H", "hydrogen": [{"nearest_O_Å": 2.274, "its_metals": "In at 1.68 Å (4 O)", "Bader_charge_e": -0.24}], "atoms_within_3.5_Å_of_the_moving_H_xyz": "H 0.00 0.00 0.00; In -1.07 -0.81 -1.01; O -0.53 0.70 2.10; O -0.20 2.34 -0.44; O 0.91 -2.29 -0.82; O 2.48 -0.60 0.97; O -2.14 -1.55 1.62; O -3.07 -0.06 -0.74; In -0.53 2.69 1.61; Nb 2.63 -1.86 -0.32; Nb -1.04 -0.80 2.99; O -0.80 -0.78 -3.09; O 0.71 -1.79 2.71; Nb 1.29 2.70 -1.47; O 2.71 2.03 -0.41", "imaginary_wavenumber_cm⁻¹": 84}, "end": {"hydrogen_is": "H on metal", "hydrogen": [{"nearest_O_Å": 2.356, "its_metals": "In at 1.83 Å (5 O), Nb at 2.09 Å (5 O)", "Bader_charge_e": -0.45}]}, "end_over_the_start_eV": {"r²SCAN": 0.74, "HSE06": 0.7, "DD-PBE0": 0.7, "HISS": 0.6, "HSE06, relaxed": 0.67}, "barrier_eV": {"r²SCAN": 0.9, "HSE06": 0.72, "DD-PBE0": 0.73, "HISS": 0.57, "HSE06, relaxed": 0.72}, "barrier's_range_across_methods": {"eV": 0.33, "percent_of_their_mean": 45}, "zero-point_change_eV": 0.05, "rates": {"100 °C": {"prefactor_THz": 0.42, "log10_of_the_rate_per_second": {"r²SCAN": -0.5, "HSE06": 1.8, "DD-PBE0": 1.7, "HISS": 3.9, "HSE06, relaxed": 1.8}, "range_in_decades": 4.4, "H's_rate_over_D's": 1.0}, "250 °C": {"prefactor_THz": 0.57, "log10_of_the_rate_per_second": {"r²SCAN": 3.1, "HSE06": 4.8, "DD-PBE0": 4.7, "HISS": 6.3, "HSE06, relaxed": 4.8}, "range_in_decades": 3.2, "H's_rate_over_D's": 1.0}, "400 °C": {"prefactor_THz": 0.66, "log10_of_the_rate_per_second": {"r²SCAN": 5.1, "HSE06": 6.4, "DD-PBE0": 6.3, "HISS": 7.6, "HSE06, relaxed": 6.4}, "range_in_decades": 2.5, "H's_rate_over_D's": 1.0}}, "notes": ["In HSE06, DD-PBE0 and HISS there is little or no barrier back, so the end wouldn't last."]}, {"hop": "H moves among the metals", "saddles_on_the_way": 2, "H_moves_Å": [3.41], "film's_change": {"furthest_move": "O by 1.35 Å", "move_over_0.5_Å": "6 O and 1 In", "bonds_broken": "4 In–O", "bonds_made": "2 In–O"}, "saddle": {"its_unstable_mode_moves_most": "H", "hydrogen": [{"nearest_O_Å": 2.117, "its_metals": "In at 1.70 Å (5 O)", "Bader_charge_e": -0.32}], "atoms_within_3.5_Å_of_the_moving_H_xyz": "H 0.00 0.00 0.00; In -1.08 -1.22 0.48; O 0.65 1.95 0.52; O -0.17 -0.79 -2.35; O 2.69 -0.05 -0.77; O 2.21 -0.28 1.76; O -2.68 -0.50 -0.81; O -0.46 -1.17 2.59; Nb 1.62 -0.49 -2.35; Nb 2.35 1.48 0.93; O 0.73 -2.75 0.72; In -1.20 2.88 0.39; In -1.91 0.42 -2.50; O -1.31 2.39 -1.67; In 2.67 -1.97 0.58; O 1.60 1.40 -2.74", "imaginary_wavenumber_cm⁻¹": 126}, "end": {"hydrogen_is": "H on metal", "hydrogen": [{"nearest_O_Å": 2.333, "its_metals": "In at 1.80 Å (5 O), Nb at 2.09 Å (5 O)", "Bader_charge_e": -0.46}]}, "end_over_the_start_eV": {"r²SCAN": 0.67, "HSE06": 0.66, "DD-PBE0": 0.66, "HISS": 0.62, "HSE06, relaxed": 0.62}, "barrier_eV": {"r²SCAN": 0.97, "HSE06": 0.81, "DD-PBE0": 0.81, "HISS": 0.65, "HSE06, relaxed": 0.78}, "barrier's_range_across_methods": {"eV": 0.33, "percent_of_their_mean": 41}, "zero-point_change_eV": 0.04, "rates": {"100 °C": {"prefactor_THz": 0.51, "log10_of_the_rate_per_second": {"r²SCAN": -1.4, "HSE06": 0.8, "DD-PBE0": 0.7, "HISS": 3.0, "HSE06, relaxed": 1.1}, "range_in_decades": 4.4, "H's_rate_over_D's": 1.1}, "250 °C": {"prefactor_THz": 0.67, "log10_of_the_rate_per_second": {"r²SCAN": 2.4, "HSE06": 4.0, "DD-PBE0": 4.0, "HISS": 5.6, "HSE06, relaxed": 4.3}, "range_in_decades": 3.2, "H's_rate_over_D's": 1.0}, "400 °C": {"prefactor_THz": 0.77, "log10_of_the_rate_per_second": {"r²SCAN": 4.6, "HSE06": 5.8, "DD-PBE0": 5.8, "HISS": 7.0, "HSE06, relaxed": 6.0}, "range_in_decades": 2.4, "H's_rate_over_D's": 1.0}}, "notes": ["In HISS there is little or no barrier back, so the end wouldn't last."]}]}], "note_on_the_runs": "A run of rough relaxations has up to four, with the time of all and the steps of the longest.", "run_times": ["rough r²SCAN relaxations of a search, in our DFT code, 11 runs (161 atoms): 120 to 1,061 s each on 4 vCPUs (AMD EPYC, Intel Xeon).", "rough r²SCAN bands, with their saddles and descents, in our DFT code, 40 runs (161 atoms): 325 to 9,603 s each on 4 vCPUs (AMD EPYC, Intel Xeon).", "r²SCAN saddle search and single point, in our DFT code, 6 runs (161 atoms): 292 to 836 s each on 8 vCPUs (Intel Xeon).", "single points in HSE06, DD-PBE0, HISS, with the search for lower states, in our DFT code, 10 runs (161 atoms): 752 to 1,870 s each on 16 vCPUs (AMD EPYC, Intel Xeon).", "HSE06 saddle search and single point, in our DFT code, 5 runs (161 atoms): 885 to 1,290 s each on 16 vCPUs (AMD EPYC, Intel Xeon).", "r²SCAN relaxation and single point, in our DFT code, 5 runs (161 atoms): 292 to 816 s each on 8 vCPUs (AMD EPYC, Intel Xeon).", "HSE06 relaxation and single point, in our DFT code, 5 runs (161 atoms): 446 to 764 s each on 16 vCPUs (AMD EPYC, Intel Xeon).", "the whole cell's rough r²SCAN force constants, by finite differences, in our DFT code, 8 runs (161 atoms): 171 to 212 s each on one H100.", "single points in r²SCAN, HSE06, DD-PBE0, HISS, with the search for lower states, in our DFT code, 2 runs (161 atoms): 52 to 68 s each on one H100."]}